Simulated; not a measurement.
{"formula": "TlNiTc2O8", "space_group": "C2/m", "property": "magnetic ground state among collinear orders", "method": {"name": "r²SCAN+U (U = 2.4 eV on Ni)", "program": "dft", "known_error": "On oxides and halides with a U in our tests, it told rightly whether a magnet has a net moment or is an antiferromagnet in 158 of 184, missed measured ordered moments by 0.3 μB on average, and gave an order to 10 of 11 that really have none. Its competing phases and elements may have used any of our builds. Put on one zero, their energies agreed within 0.13 meV per atom in nine of ten, but about one magnetic run in fifty ended in another state."}, "notes": ["The moments are spins alone, and a site's is that within a sphere whose radius is about 0.4 of its atom's shortest bond.", "The values with spin–orbit coupling rest on a further run, with no atom moved and the spins started along c. All the others leave it out."], "caution": "Some of these results are doubtful; see the notes after them.", "structure": {"cell": {"a": 8.817, "b": 5.719, "c": 7.913, "beta": 96.16}, "sites": [["Tl", "2a", 0, 0, 0], ["Ni", "2c", 0, 0, 0.5], ["Tc", "4i", 0.3797, 0, 0.7053], ["O", "4i", 0.227, 0, 0.5478], ["O", "4i", 0.3143, 0, 0.9019], ["O", "8j", 0.0093, 0.2493, 0.3153]], "relaxed_in": "r²SCAN+U (U = 2.4 eV on Ni)", "starting_structure": "a calculated one from the Alexandria database"}, "values": {"magnetic_order": "ferromagnetic", "kind_of_order_is_decided_in_this_method": true, "net_moment_μB_per_formula_unit": 1.0, "magnetisation_T": 0.059, "site_moments_μB": {"Ni": 1.62, "Tc": -0.18}, "spin_polarisation_at_fermi_level_percent": -100, "whole_band_gap_of_the_insulating_spin_eV": 3.04, "with_spin_orbit": {"sizes_of_spin_moments_μB": {"Ni": 1.62, "Tc": 0.18}, "net_spin_moment_μB_per_formula_unit": 1.0}, "without_it_on_the_same_k_points": {"sizes_of_spin_moments_μB": {"Ni": 1.62, "Tc": 0.18}, "net_spin_moment_μB_per_formula_unit": 1.0}, "list_of_orders": [{"order": "parallel spins", "energy_meV_per_magnetic_atom": 0}, {"order": "spins opposed in none of the Ni–Ni pairs at 5.25 Å and all at 7.91 Å", "energy_meV_per_magnetic_atom": 5.1}, {"order": "spins opposed in all of the Ni–Ni pairs at 5.25 Å and all at 7.91 Å", "energy_meV_per_magnetic_atom": 21}, {"order": "spins opposed in all of the Ni–Ni pairs at 5.25 Å and none at 7.91 Å", "energy_meV_per_magnetic_atom": 21}]}, "ground_state": {"method": "r²SCAN+U", "program": "dft", "energy_above_hull_meV_per_atom": 57}, "notes_on_the_results": {"notes": ["By their coarse meshes of k-points, the list's energies can be several meV off.", "The polarisation is averaged over about 0.1 eV, and is negative since it favours the minority spin.", "The pairs that O bridges at over 140° are Ni–O–Tc at 3.56 Å (145°), all opposed.", "This is the lowest state found from 15 collinear starts. The list's distances and energies, per Ni, are from rougher runs with fewer k-points, on the structure relaxed from parallel spins. With the two compared states relaxed and with the full k-points, the best other state lies 5.4 meV per Ni higher. The list leaves out further states, from +58 up.", "The electrons with a U may settle in several states, and this is the lowest that a search found in this cell.", "The ground state's Fermi level lies about 0.3 eV above a gap of about 2.5 eV, with 1 electron between them for every 12 atoms. It is a half-metal, with its gap in the majority spin.", "The crystal comes out as a metal with its U, which suits insulators: a U favours moments, and an order of charges or orbitals that would open a gap can be missed."]}}